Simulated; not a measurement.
{"formula": "Bi12TiO20", "space_group": "I23", "property": "each d shell's own U and V, and the gap and moments with them", "method": {"name": "linear response for U and V in r²SCAN, starting from the crystal as relaxed in r²SCAN", "program": "dft", "settings": {"element": "Ti"}, "run_in": "r²SCAN+U+V", "as_run": ["The DFT code calculated U and V by linear response in r²SCAN, without spin and with no atom moved, and repeated that until they were self-consistent."], "by_quantity": ["band gap: r²SCAN with its own U and V"], "in_general": "U, the repulsion within a d shell, and V, that with the ligands' p shells, come from their occupations' response to shifted levels, self-consistently in r²SCAN, on the ground state's structure and magnetic order. A U belongs to its functional and orbitals, here the 2+ ions'. Gaps missed measured ones by 0.4 eV on average in chlorides, bromides and chalcogenides, and 1 in oxides. MnF₂'s is over 3 eV too narrow. The DFT code calculates the states, their responses and each U and V. Our own scripts take means, gaps and orbitals' shares from its outputs, and the middle of any V that it gives only as a range.", "caveats": ["U and V are calculated, but the orbitals on which they act were chosen here partly for giving gaps nearer to some measured ones, perhaps including this crystal's."]}, "notes": ["The DFT code calculated U and V by linear response in r²SCAN, without spin and with no atom moved, and repeated that until they were self-consistent."], "structure": {"cell": {"a": 10.217}, "sites": [["Bi", "24f", 0.0159, 0.1769, 0.3189], ["Ti", "2a", 0, 0, 0], ["O", "8c", 0.1932, 0.1932, 0.1932], ["O", "8c", 0.3967, 0.3967, 0.3967], ["O", "24f", 0.0125, 0.3667, 0.7478]], "relaxed_in": "r²SCAN", "starting_structure": "a calculated one from the Materials Project"}, "values": {"mean_U_by_linear_response_in_r²SCAN_in_eV": 5.63, "mean_V_to_the_ligands_by_linear_response_in_r²SCAN_in_eV": 1.44, "band_gap_by_r²SCAN+U+V_in_eV": 2.87, "band_gap_by_r²SCAN+U_with_its_own_U_and_no_V_in_eV": 2.88, "largest_moment_of_an_atom_by_r²SCAN+U+V_in_μB": 0}, "notes_on_the_results": {"notes": ["U: Ti 5.63 eV. V: Ti–O 1.44 eV at 1.83 Å.", "Raising the d levels of one Ti atom drives electrons out of its shell at 0.327 per eV with the potential held, and at 0.125 once the other electrons have responded. U is roughly the difference of those two rates' reciprocals.", "Occupations of the natural d orbitals, out of 1: Ti, 2.08 electrons, 0.24 × 3, 0.16 × 2 of each spin.", "Band gap: U and V give 2.87 eV, the same U alone gives 2.88 eV, and plain r²SCAN gives 2.86 eV.", "Within 0.3 eV of the k-mesh's band edges, the valence band is 76% O p and 24% other orbitals, and the conduction band 9% O p and 90% other orbitals. Here d is counted on the 2+ ions' orbitals, and the other orbitals are all the rest, such as s bands and the other cations' empty shells."]}, "run_times": {"this_calculation": ["r²SCAN+U+V self-consistent Hubbard parameters by DFPT with ground states and bands (33 atoms, 2×2×2 k-mesh, 2×2×2 q-mesh): 17 min on 32 vCPUs (Intel Xeon)."]}}